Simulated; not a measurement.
{"formula": "SrSnVF6", "space_group": "P-31c", "property": "infrared spectrum", "method": {"name": "r²SCAN+U (U = 1 eV on V), from the harmonic vibrations at Γ and the Born charges, with those charges from Berry phases, and with the electronic permittivity in HSE06", "program": "dft", "known_error": "In our tests of r²SCAN on 200 measured infrared and Raman lines of 41 crystals, half of the frequencies were within 1.6% and nine in ten within 7%, soft ones worst, but no intensity was compared with a measurement; none of those tests was on a magnet."}, "notes": ["In our tests HSE06's electronic permittivity was 5% below the measured one in MnO, and 7 to 25% below PBEsol+U's in four oxides.", "By symmetry, the optical modes are 3A1g + 8Eg, seen in Raman spectra alone; 5A2u + 9Eu, seen in infrared spectra alone; and 4A1u + 5A2g, seen in neither.", "Only a few kinds of bond are examined in naming a mode's motion, so it may also stretch others.", "The lines are at their harmonic, transverse frequencies, and a negative one is imaginary. Stability away from Γ wasn't calculated. Intensities are areas, averaged over directions and for a mole of the formula as it's written. A relative one has the largest as 100, and is null where symmetry forbids the line. Brackets give the direction of the field that is absorbed. Only the main shares of the kinetic energy are given.", "The values leave out spin–orbit coupling.", "The remaining notes are on the crystal's structure and ground state.", "In our tests on five chlorides and bromides, the gap in r²SCAN with a U was up to 1.5 eV too narrow. We have tested no fluoride, whose gap may be several eV too narrow.", "r²SCAN+U can choose the wrong magnetic order, or give one to a crystal that really has none."], "caution": "The crystal's structure or ground state is in some doubt; see the notes after the results.", "structure": {"cell": {"a": 6.027, "c": 9.13}, "sites": [["Sr", "2c", "1/3", "2/3", 0.25], ["Sn", "2b", 0, 0, 0], ["V", "2d", "2/3", "1/3", 0.25], ["F", "12i", 0.0412, 0.3671, 0.6297]], "relaxed_in": "r²SCAN+U (U = 1 eV on V)", "starting_structure": "a calculated one from the Alexandria database"}, "values": {"infrared_active_lines": 14, "strongest_line_cm-1": null, "as_calculated_for_the_unstable_structure": {"strongest_line_cm-1": 360, "its_intensity_km_per_mol": 773, "total_intensity_km_per_mol": 2783, "highest_polar_longitudinal_frequency_cm-1": 465, "lines": [{"frequency_cm-1": -102, "symmetry": "A2u (∥ c)", "relative_intensity": 0, "raman_active": false, "kinetic_energy": "F 89%", "motion": "turns VF₆ groups"}, {"frequency_cm-1": 35, "symmetry": "A2g", "relative_intensity": null, "raman_active": false, "kinetic_energy": "Sr 80%, F 20%"}, {"frequency_cm-1": 63, "symmetry": "Eu (⊥ c)", "relative_intensity": 0, "raman_active": false, "kinetic_energy": "F 70%, Sn 29%"}, {"frequency_cm-1": 83, "symmetry": "Eg", "relative_intensity": null, "raman_active": true, "kinetic_energy": "Sr 50%, F 36%"}, {"frequency_cm-1": 90, "symmetry": "Eu (⊥ c)", "relative_intensity": 34, "raman_active": false, "kinetic_energy": "Sn 56%, F 39%"}, {"frequency_cm-1": 93, "symmetry": "A2u (∥ c)", "relative_intensity": 2, "raman_active": false, "kinetic_energy": "Sr 60%, Sn 21%"}, {"frequency_cm-1": 95, "symmetry": "Eu (⊥ c)", "relative_intensity": 73, "raman_active": false, "kinetic_energy": "Sn 51%, F 46%"}, {"frequency_cm-1": 97, "symmetry": "A2g", "relative_intensity": null, "raman_active": false, "kinetic_energy": "F 60%, V 40%", "motion": "shifts VF₆ groups"}, {"frequency_cm-1": 101, "symmetry": "A1u", "relative_intensity": null, "raman_active": false, "kinetic_energy": "Sn 79%, F 21%"}, {"frequency_cm-1": 120, "symmetry": "A1u", "relative_intensity": null, "raman_active": false, "kinetic_energy": "F 84%, Sn 16%", "motion": "bends VF₆ groups"}, {"frequency_cm-1": 122, "symmetry": "A2u (∥ c)", "relative_intensity": 38, "raman_active": false, "kinetic_energy": "Sn 42%, F 39%, V 19%"}, {"frequency_cm-1": 131, "symmetry": "Eg", "relative_intensity": null, "raman_active": true, "kinetic_energy": "F 89%", "motion": "turns VF₆ groups"}, {"frequency_cm-1": 132, "symmetry": "Eu (⊥ c)", "relative_intensity": 0, "raman_active": false, "kinetic_energy": "Sr 40%, F 37%, Sn 23%"}, {"frequency_cm-1": 186, "symmetry": "Eg", "relative_intensity": null, "raman_active": true, "kinetic_energy": "F 75%, Sr 21%", "motion": "bends VF₆ groups"}, {"frequency_cm-1": 195, "symmetry": "Eu (⊥ c)", "relative_intensity": 9, "raman_active": false, "kinetic_energy": "F 84%", "motion": "bends VF₆ groups"}, {"frequency_cm-1": 208, "symmetry": "Eu (⊥ c)", "relative_intensity": 14, "raman_active": false, "kinetic_energy": "F 81%", "motion": "bends VF₆ groups"}, {"frequency_cm-1": 216, "symmetry": "A1g", "relative_intensity": null, "raman_active": true, "kinetic_energy": "F 100%", "motion": "bends VF₆ groups"}, {"frequency_cm-1": 220, "symmetry": "Eg", "relative_intensity": null, "raman_active": true, "kinetic_energy": "F 65%, V 24%", "motion": "bends VF₆ groups"}, {"frequency_cm-1": 222, "symmetry": "A2g", "relative_intensity": null, "raman_active": false, "kinetic_energy": "F 71%, V 24%", "motion": "bends VF₆ groups"}, {"frequency_cm-1": 247, "symmetry": "Eu (⊥ c)", "relative_intensity": 20, "raman_active": false, "kinetic_energy": "F 71%, Sr 25%"}, {"frequency_cm-1": 248, "symmetry": "A2u (∥ c)", "relative_intensity": 23, "raman_active": false, "kinetic_energy": "F 79%", "motion": "bends VF₆ groups"}, {"frequency_cm-1": 254, "symmetry": "Eg", "relative_intensity": null, "raman_active": true, "kinetic_energy": "F 98%", "motion": "bends VF₆ groups"}, {"frequency_cm-1": 268, "symmetry": "A2g", "relative_intensity": null, "raman_active": false, "kinetic_energy": "F 80%"}, {"frequency_cm-1": 281, "symmetry": "Eg", "relative_intensity": null, "raman_active": true, "kinetic_energy": "F 84%, Sr 15%", "motion": "bends VF₆ groups"}, {"frequency_cm-1": 292, "symmetry": "Eu (⊥ c)", "relative_intensity": 2, "raman_active": false, "kinetic_energy": "F 96%", "motion": "stretches V–F antisymmetrically"}, {"frequency_cm-1": 317, "symmetry": "A1g", "relative_intensity": null, "raman_active": true, "kinetic_energy": "F 100%", "motion": "bends VF₆ groups"}, {"frequency_cm-1": 317, "symmetry": "Eg", "relative_intensity": null, "raman_active": true, "kinetic_energy": "F 100%", "motion": "stretches V–F antisymmetrically"}, {"frequency_cm-1": 321, "symmetry": "A1u", "relative_intensity": null, "raman_active": false, "kinetic_energy": "F 97%", "motion": "bends VF₆ groups"}, {"frequency_cm-1": 340, "symmetry": "A2u (∥ c)", "relative_intensity": 43, "raman_active": false, "kinetic_energy": "F 52%, V 48%", "motion": "stretches V–F antisymmetrically"}, {"frequency_cm-1": 360, "symmetry": "Eu (⊥ c)", "relative_intensity": 100, "raman_active": false, "kinetic_energy": "V 55%, F 44%", "motion": "stretches V–F antisymmetrically"}, {"frequency_cm-1": 378, "symmetry": "Eg", "relative_intensity": null, "raman_active": true, "kinetic_energy": "F 53%, V 47%", "motion": "stretches V–F antisymmetrically"}, {"frequency_cm-1": 400, "symmetry": "A1u", "relative_intensity": null, "raman_active": false, "kinetic_energy": "F 98%", "motion": "stretches V–F symmetrically"}, {"frequency_cm-1": 412, "symmetry": "A1g", "relative_intensity": null, "raman_active": true, "kinetic_energy": "F 100%", "motion": "stretches V–F symmetrically"}, {"frequency_cm-1": 437, "symmetry": "A2g", "relative_intensity": null, "raman_active": false, "kinetic_energy": "F 69%, V 29%", "motion": "stretches V–F antisymmetrically"}]}}, "ground_state": {"method": "r²SCAN+U", "program": "dft", "energy_above_hull_meV_per_atom": 162, "magnetic_order": "ferromagnetic", "kind_of_order_is_decided_in_this_method": false}, "notes_on_the_results": {"notes": ["No line or strength counts as a value, since the structure is unstable.", "The Born charges, as means over directions and each element's atoms, are 2.58 for Sr, 3.15 for Sn, 2.11 for V and −1.31 for F. A line's dipole needn't follow from the mean Born charges, since their principal values run from −2.30 to −0.60 for F.", "An imaginary frequency means that in r²SCAN+U the crystal would distort along that vibration. Moving the atoms along the vibration at 102i cm⁻¹ would lower the space group to P31c.", "The remaining notes are on the crystal's structure and ground state.", "The magnetic order is undecided, since the lowest states are too close to rank with confidence."]}, "run_times": {"this_property": ["r²SCAN+U finite-difference Γ-point phonons with their ground state (18 atoms, 75 k-points, spin-polarised): 4.7 min on 16 vCPUs (Intel Xeon).", "r²SCAN+U single point with Berry-phase polarisation (18 atoms, 100 k-points, spin-polarised): 20 s on 4 vCPUs (Intel Xeon).", "r²SCAN+U single point with Berry-phase polarisation, 9 runs (18 atoms, 100 k-points, spin-polarised): 33 s to 1.7 min each on 16 vCPUs (Intel Xeon), summing to 7.2 min.", "HSE06 single point (18 atoms, 18 k-points, spin-polarised): 47 s on 16 vCPUs (Intel Xeon).", "HSE06 DFPT permittivity and Born charges with their ground state (18 atoms, 18 k-points, further k-points of its own for the field's response, spin-polarised): 5.5 min on 32 vCPUs (Intel Xeon).", "Together these used 6.3 vCPU-hours."]}}